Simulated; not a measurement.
{"formula": "LaNi", "space_group": "Cmcm", "property": "surface energy and work function", "of": {"face": "(1 1 0)", "termination": "La, with Ni at 1.06 Å beneath it as cut"}, "method": {"name": "r²SCAN on a slab", "program": "dft", "known_error": "In our r²SCAN tests, work functions were 0.2 eV too low on average and up to 0.7 (37 faces of 16 crystals), and five elements' mean surface energies within 21% of measurement; compounds' are untested."}, "notes": ["The slab has no spin, so any moment that Ni would take up at the face is left out.", "The surface stress is rough: in our test on one face of a metal, it went from 0.8 to 1.9 N/m with the mesh and the thickness.", "The cut breaks 23.8 La–La (3.64 to 3.87 Å) and 23.8 La–Ni (2.96 Å) bonds per nm², for the two new faces together.", "The slab is bare and stoichiometric. A learned potential (PET-OMat) chose its cut and starting positions, from which r²SCAN relaxed it. A reconstruction may have been missed, and no other thickness was tried."], "structure": {"cell": {"a": 3.82, "b": 11.038, "c": 4.315}, "sites": [["La", "4c", 0, 0.1327, 0.25], ["Ni", "4c", 0, 0.4273, 0.25]], "relaxed_in": "r²SCAN", "starting_structure": "a calculated one from the Materials Project", "slab": {"atoms": 16, "thickness_A": 14.4, "surface_cell": {"a": 4.31, "b": 5.84, "gamma": 90.0}}}, "values": {"surface_energy_J_per_m2": 1.07, "work_function_eV": 2.15, "tensile_surface_stress_averaged_over_directions_N_per_m": 1.3, "outer_atoms_move_out_from_slab_middle_A": {"La": -0.04}}, "ground_state": {"method": "r²SCAN", "program": "dft", "energy_above_hull_meV_per_atom": 0, "magnetic_order": "none"}, "run_times": {"this_property": ["The learned potential PET-OMat, first guess at the structure, which DFT may not use (4 atoms): 7 s on 4 vCPUs (AMD EPYC).", "The learned potential PET-OMat, screening and relaxations of candidate slabs, 3 runs (at most 112 atoms): from 31 s (1 face) to 1.7 min (12 faces) on 16 vCPUs, summing to 2.9 min.", "r²SCAN relaxation in a fixed cell (12 atoms, 90 k-points, cell with vacuum, 4 steps): 60 s on 4 vCPUs (Intel Xeon 6975P-C).", "r²SCAN relaxation in a fixed cell, 2 runs (16 atoms, cell with vacuum): 33 s (100 k-points, 5 steps) and 44 s (63 k-points, 7 steps) on 16 vCPUs (AMD EPYC).", "r²SCAN single point, 3 runs: from 45 s (4 atoms, 2,340 k-points) to 1.9 min (12 atoms, 195 k-points, cell with vacuum) on 4 vCPUs, summing to 3.8 min.", "r²SCAN single point, 3 runs: from 15 s (4 atoms, 3,600 k-points) to 42 s (16 atoms, 225 k-points, cell with vacuum) on 16 vCPUs (AMD EPYC), summing to 86 s.", "Together these used 1.8 vCPU-hours.", "These runs were for 3 cuts of its faces together."]}}